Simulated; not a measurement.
{"formula": "NaMnCrF6", "space_group": "P321", "property": "lattice thermal conductivity", "of": {"temperature_K": 300}, "method": {"name": "the phonons' Boltzmann equation with three-phonon, four-phonon and isotope scattering but none by spins, and wave-like tunnelling between branches, on forces from r²SCAN+U", "program": "The DFT code, phono3py 4.13 and FourPhonon 1.3, with our own scripts for the force constants", "known_error": "In our test of r²SCAN near 300 K on 44 crystals that are bonded in three dimensions, it lay typically 13% above single crystals' measured values and 50% above polycrystals', and one in ten was off by a factor of 2. None of those was a metal or a magnet, or held hydrogen."}, "notes": ["The conductivity is a mean over directions, for the perfect lattice as it is at 0 K, whether or not that survives to this temperature.", "The force constants were fitted to the forces in 52 randomly displaced supercells, with Born charges found by perturbation theory with PBEsol+U, on the crystal as relaxed in that, with a U of 2.8 eV on Cr and 3.9 eV on Mn.", "The forces are those of the ferrimagnetic state that was calculated, at 0 K. Heat that the spins carry is left out, and so is their scattering of phonons. That scattering would lower the lattice's part, above all where the spins are disordered. In our test at 300 K, MnF₂, MnO and MnTe, and NiO and Fe₂O₃ with a U, came out at 0.7 to 1.4 times their measured conductivities, but Cr₂O₃ at 3.4 times.", "The strongest bonds set the cubic forces' share, which says little of a loosely held atom.", "The carriers' medians are weighted by the heat that each mode carries, and that of the free path needn't be the product of the other two. These medians follow whichever modes still carry the heat, so more scattering can raise them.", "Branches are counted from the lowest at each wavevector.", "The phonons' mesh has 225 wavevectors, and a listed mode's share of the heat is that of all its equivalent wavevectors together. The modes nearest Γ also stand for the longer waves that the mesh misses, so their shares, and those of the lowest frequencies, depend on the mesh.", "Tunnelling between branches is in the conductivity, and is left out of the shares of the heat and of the medians.", "An element's sites are numbered in the order in which the structure lists them.", "The heat capacity and the diffusivity too are the vibrations' alone.", "Wavevectors q are in the reciprocal axes of the conventional cell.", "The remaining notes are on the crystal's structure and ground state.", "In our tests on five chlorides and bromides, the gap in r²SCAN with a U was up to 1.5 eV too narrow. We have tested no fluoride, whose gap may be several eV too narrow.", "r²SCAN+U can choose the wrong magnetic order, or give one to a crystal that really has none."], "caution": "The crystal's structure or ground state is in some doubt; see the notes after the results.", "values": {"conductivity_W_per_m_K": 2.1, "conductivity_by_axis_W_per_m_K": {"a": 2.3, "b": 2.3, "c": 1.8}, "isotopically_pure_conductivity_W_per_m_K": 2.1, "conductivity_in_100_nm_grains_W_per_m_K": 1.8, "conductivity_by_axis_within_one_100_nm_grain_W_per_m_K": {"a": 1.9, "b": 1.9, "c": 1.5}, "frequency_below_which_heat_is_carried_in_100_nm_grains_cm-1": {"50%": 48, "90%": 154}, "percent_of_heat_by_the_lowest_three_branches_in_100_nm_grains": 70, "lattice_thermal_diffusivity_mm2_per_s": 0.79, "isochoric_heat_capacity_MJ_per_m3_K": 2.7, "heat_carriers": {"median_free_path_nm": 22, "median_speed_km_per_s": 2.3, "median_lifetime_ps": 8.7, "percent_of_heat_capacity_that_carries_half_the_heat": 0.55}, "frequency_below_which_heat_is_carried_cm-1": {"50%": 45, "90%": 130}, "percent_of_heat_by_frequency_cm-1": {"0 to 25": 21, "25 to 50": 38, "50 to 75": 20, "75 to 100": 7, "100 to 125": 3, "125 to 150": 3, "150 to 175": 2, "175 to 200": 1, "200 to 225": 1, "over 225": 4}, "percent_of_heat_by_branch": {"1": 30, "2": 24, "3": 22, "4": 3, "5": 2, "6": 2, "7 to 81": 17}, "modes_that_carry_the_most_heat": [{"branch": 3, "at": "q = (1/5, 0, 0)", "equivalent_wavevectors": 6, "frequency_cm-1": 45, "speed_km_per_s": 5.0, "lifetime_ps": 10, "percent_of_heat": 9.1}, {"branch": 2, "at": "q = (1/5, 0, 0)", "equivalent_wavevectors": 6, "frequency_cm-1": 23, "speed_km_per_s": 2.7, "lifetime_ps": 22, "percent_of_heat": 5.7}, {"branch": 1, "at": "q = (1/5, 0, 0)", "equivalent_wavevectors": 6, "frequency_cm-1": 22, "speed_km_per_s": 2.5, "lifetime_ps": 22, "percent_of_heat": 5.0}, {"branch": 1, "at": "q = (0, 1/5, 1/9)", "equivalent_wavevectors": 6, "frequency_cm-1": 24, "speed_km_per_s": 2.2, "lifetime_ps": 31, "percent_of_heat": 4.5}, {"branch": 2, "at": "q = (0, 1/5, 1/9)", "equivalent_wavevectors": 6, "frequency_cm-1": 29, "speed_km_per_s": 2.5, "lifetime_ps": 21, "percent_of_heat": 3.8}, {"branch": 1, "at": "q = (1/5, 0, 1/9)", "equivalent_wavevectors": 6, "frequency_cm-1": 25, "speed_km_per_s": 2.4, "lifetime_ps": 21, "percent_of_heat": 3.5}, {"branch": 3, "at": "q = (1/5, 0, 1/9)", "equivalent_wavevectors": 6, "frequency_cm-1": 54, "speed_km_per_s": 4.1, "lifetime_ps": 7.0, "percent_of_heat": 3.5}, {"branch": 3, "at": "q = (0, 1/5, 1/9)", "equivalent_wavevectors": 6, "frequency_cm-1": 56, "speed_km_per_s": 4.3, "lifetime_ps": 5.1, "percent_of_heat": 2.9}], "heat_capacity_weighted_anharmonic_linewidth_percent_of_frequency": 3.3, "cubic_forces_at_classical_thermal_displacements_percent_of_harmonic": 20, "four_phonon_percent_of_heat_carrying_phonons_scattering": 10, "tunnelling_percent_of_conductivity": 23}, "structure": {"cell": {"a": 8.988, "c": 4.983}, "sites": [["Na", "3e", 0.3699, 0, 0], ["Mn", "3f", 0.7014, 0, 0.5], ["Cr", "1a", 0, 0, 0], ["Cr", "2d", "1/3", "2/3", 0.4976], ["F", "6g", 0.097, 0.2011, 0.2214], ["F", "6g", 0.1305, 0.5911, 0.2858], ["F", "6g", 0.2248, 0.4595, 0.708]], "relaxed_in": "r²SCAN+U (U = 1.7 eV on Mn and 1 eV on Cr)", "starting_structure": "a measured one from the Crystallography Open Database"}, "ground_state": {"method": "r²SCAN+U", "program": "dft", "energy_above_hull_meV_per_atom": 0, "magnetic_order": "ferrimagnetic", "kind_of_order_is_decided_in_this_method": false}, "notes_on_the_results": {"notes": ["The conductivity would be 9% higher without four-phonon scattering, and unchanged in the relaxation-time approximation.", "Our own correction for the longest sound waves, which phono3py's mesh samples poorly, gives 14% of the conductivity.", "The grains' walls are taken to scatter every phonon. The conductivity in grains includes 0.49 W/(m K) of tunnelling, which was calculated again with the walls' scattering added to the modes' widths. The values by axis within one grain include tunnelling.", "Tunnelling isn't calculated again for the mean values without four-phonon scattering and with one isotope of each element, but is held at 0.49 W/(m K).", "By the fitted force constants, the lowest optical mode at Γ is 69 cm⁻¹, with 79% of its kinetic energy on F (55% on F1 and 13% on F2) and 20% on Cr (12% on Cr1); and the lowest mode of the waves that double the cell, at M, is 46 cm⁻¹, moving the atoms mostly along c, with 55% of its kinetic energy on F (30% on F1 and 13% on F3), 21% on Mn and 19% on Cr (12% on Cr1). A mode can be low because its atoms are heavy, so these shares needn't show which atom is held most loosely.", "A separate calculation of its harmonic spectrum, by frozen waves, found no imaginary mode at its own wavevectors.", "The remaining notes are on the crystal's structure and ground state.", "The magnetic order is undecided, since the lowest states are too close to rank with confidence.", "The gap depends on the order: in r²SCAN+U and on the same k-points, another state, with opposed spins and no net moment, has a gap that is 0.10 eV wider."]}, "run_times": {"this_property": ["Drawing of randomly displaced supercells: 2 s on 4 vCPUs (AMD EPYC).", "r²SCAN+U single point, 56 runs (spin-polarised): from 16 s (81 atoms, 4 k-points) to 1.9 min (135 atoms, 2×2×2 k-mesh) on 16 vCPUs (AMD EPYC), summing to 36 min.", "PBEsol+U single point (27 atoms, 36 k-points, spin-polarised): 32 s on 4 vCPUs (AMD EPYC).", "PBEsol+U single point (27 atoms, 128 k-points, spin-polarised): 21 s on 16 vCPUs (AMD EPYC).", "PBEsol+U relaxation (27 atoms, 36 k-points, spin-polarised, 5 steps): 19 s on 16 vCPUs (AMD EPYC).", "PBEsol+U single point with band energies, 2 runs (27 atoms, 128 k-points, spin-polarised): 33 s (bands at 41 k-points) and 47 s (bands at 54 k-points) on 16 vCPUs (AMD EPYC).", "PBEsol+U DFPT permittivity and Born charges with their ground state (27 atoms, 36 k-points, further k-points of its own for the field's response, spin-polarised): 34 s on 16 vCPUs (AMD EPYC).", "phono3py and FourPhonon, phonon Boltzmann transport with three-phonon scattering and randomly sampled four-phonon processes, after a fit of force constants to given forces (27 atoms, 225 three-phonon q-points): 4.8 min on 16 vCPUs (AMD EPYC).", "Together these used 12 vCPU-hours."]}}